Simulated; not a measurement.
{"molecule": "WFCl3", "what": "How trichlorofluorotungsten ionises, takes up an electron and breaks into ions, in the gas", "formula": "Cl3FW", "about": "Each species is calculated as one molecule in vacuum, in its lowest form found. Molecules are chosen to fill series, and some have never been made.", "series": ["The ions of MFCl3, in the gas", "The ions of WCl3X, in the gas", "The ions of WFₙCl3, in the gas", "The ions of WF₄₋ₙClₙ, in the gas", "The ions of WFClₙ, in the gas", "Ions by the loss of F from MFCl3, in the gas", "Ions by the loss of X from WCl3X, in the gas", "Ions by the loss of F from WFₙCl3, in the gas", "Ions by the loss of F from WF₄₋ₙClₙ, in the gas", "Ions by the loss of F from WFClₙ, in the gas", "Ions by the loss of Cl from MFCl3, in the gas", "Ions by the loss of Cl from WCl3X, in the gas", "Ions by the loss of Cl from WFₙCl3, in the gas", "Ions by the loss of Cl from WF₄₋ₙClₙ, in the gas", "Ions by the loss of Cl from WFClₙ, in the gas"], "method": {"program": "PySCF 2.15.1, with density fitting. Our own code converges most of its orbitals, by direct minimisation, moves the atoms, and does some of its sums in a faster order.", "structures": "Relaxed in ωB97X-D3(BJ) and def2-TZVP (def2-SVP on C and H past 12 atoms), with core potentials beyond Kr, and with diffuse s and p functions for an anion. Differences of its forces gave the harmonic vibrations. Hirshfeld's charges and spins rest on spherical, spin-restricted Hartree–Fock atoms in their ground configurations, with fractional fillings.", "search": "A neutral's shapes, conformers and spins were searched with the learned potential OrbMol-v2, and then with DFT. Each ion was relaxed in its likely spins, first in def2-SVP, from the neutral's structure, from forms that the potential proposed and, with up to 8 atoms, from stretched and bent ones. It's the lowest form that any start reached, even if its bonds changed. Other isomers weren't searched for, and may lie lower.", "energies": "Differences of single points on those structures, with all electrons and scalar relativity (X2C), in x2c-TZVPPall with diffuse s, p and d functions (on H, x2c-TZVPall with a diffuse s). Each electronic state is the lowest found in ωB97X-D3(BJ), and the other methods start from it. Open shells are unrestricted, and so is a singlet where that was found to lower it. The main method is ωB97M-V, whose VV10 term is added after convergence, and B2GP-PLYP is a double hybrid. Each species has the spin that is lowest in ωB97M-V, unless all three other functionals put another lower. PBE0, and r²SCAN more so, tend to spread a hole or an extra electron too widely, which makes such ions too stable. An anion counts only if it holds its electron, in ωB97M-V and at its own structure, since the energy of one that doesn't depends on the basis.", "CCSD(T)": "On BHandHLYP's determinant of the same state, in x2c-QZVPPall with diffuse s to f functions (on H, x2c-TZVPPall with diffuse s and p). The empty orbitals are cut to the natural ones with fillings over about 10⁻⁴, and MP2 adds the rest. The valence is correlated, with the outer core of groups 1 to 12 and the filled d shell of groups 13 and 14. It isn't extrapolated to a complete basis.", "shared_terms": "Every method's value includes the same spin–orbit shift, from two-component X2C with Boettger's screening, in a split-valence basis, with 30% exact and 70% non-collinear Slater exchange, whose spin part is scaled where a transition metal's spin would otherwise change. In tests that scaling itself lowered a state by up to 0.14 eV (2% of an ionisation energy), and which states had it isn't recorded. The shift can also miss much of a degenerate level's lowering, which matters most in small radicals of heavy metals. Adiabatic values and thresholds are for 0 K, with the same unscaled zero-point energies. Vertical ones have none. An affinity is positive where the anion lies below the neutral.", "neutrals_whose_search_was_refined_in_PBE0-D3(BJ)_in_dft": ["WCl3"]}, "checks_against_measurements": ["On 24 measured vertical ionisation energies of transition metals' compounds (d⁰ and d¹⁰ halides and oxides, metallocenes and two carbonyls), ωB97M-V is off by a mean of 0.22 eV (2.3%), which passes the limit of 5% that was set beforehand, as do its trends. It had no case like this one, so this counts as unchecked.", "On 23 measured adiabatic ionisation energies of transition metals' compounds (small oxides, carbonyls, Cp compounds and three monofluorides), ωB97M-V is off by a mean of 0.22 eV (2.9%), which passes the limit of 5% that was set beforehand, as do its trends. It had no case like this one, so this counts as unchecked.", "On 36 measured adiabatic electron affinities of transition metals' compounds (mostly oxides and carbonyls, with only two halides), ωB97M-V is off by a mean of 0.20 eV (9.8%), which passes the limit of 12% that was set beforehand, as do its trends. It had no case like this one, so this counts as unchecked.", "On 14 measured vertical detachment energies (two thirds of them of metal halides' closed-shell anions), ωB97M-V is off by a mean of 0.13 eV (2.7%), but that is too few to judge. It gave no value for 1 more. Its mean signed error is -2.0%, and its largest is 0.22 eV. Its differences between related molecules are 17% off, and 5 of the 5 that are clearly not zero have the right sign. The other methods' mean errors are PBE0-D3(BJ) 11.1% on 14, r²SCAN-D4 15.0% on 14, B2GP-PLYP-D3(BJ) 5.4% on 14, CCSD(T) 1.2% on 14.", "On 16 measured thresholds of dissociative ionisation (of halomethanes, three hydrides and three carbonyls), ωB97M-V is off by a mean of 0.25 eV (2.1%), which passes the limit of 3% that was set beforehand, as do its trends. It had no case like this one, so this counts as unchecked.", "Vertical affinities and the other thresholds have no check of their own."], "check_of_the_search": "120 of these molecules, of up to 25 atoms, were drawn at random and calculated again from other starts, with twice the search. Of 63 main-group ones, 59 kept their ionisation energies and adiabatic affinity within 0.05 eV (about 0.5% of an ionisation energy), and in 1 a value changed by over 0.2 eV or only one search found the ion. Of 57 with a transition metal, 54 kept their ionisation energies and adiabatic affinity within 0.05 eV (about 0.5% of an ionisation energy), and in none a value changed by over 0.2 eV or only one search found the ion.", "check_in_a_second_code": "Psi4 1.11 repeated ωB97M-V's single points for 56 small molecules drawn at random, from its own first guess and with no search for the electronic state. Of 99 adiabatic ionisation energies and affinities, 88 agree within 0.02 eV (about 0.2% of an ionisation energy, or 1% of an affinity), and 9 differ by over 0.1 eV. In 8 of those Psi4's total energies are the higher, as they would be if it stopped in a higher state. The median difference is 0.3 meV. ", "doubts": ["Some of these results are doubtful; see the notes after them."], "ionisation": {"vertical_ionisation_energy": {"eV": {"ωB97M-V": 8.62, "PBE0-D3(BJ)": 8.49, "r²SCAN-D4": 8.28, "B2GP-PLYP-D3(BJ)": 8.33, "CCSD(T)": 8.44}, "agreement": "They agree on its sign, and span 0.34 eV (4% of ωB97M-V's).", "of_which_eV": {"spin–orbit": -0.02}}, "adiabatic_ionisation_energy": {"eV": {"ωB97M-V": 8.32, "PBE0-D3(BJ)": 8.17, "r²SCAN-D4": 8.01, "B2GP-PLYP-D3(BJ)": 8.08, "CCSD(T)": 8.21}, "agreement": "They agree on its sign, and span 0.31 eV (4% of ωB97M-V's).", "of_which_eV": {"zero-point": 0.03, "spin–orbit": 0.0}}, "the_ion's_relaxation_from_the_neutral's_structure_in_ωB97M-V_eV": -0.36, "the_orbital_that_is_emptied_in_ωB97M-V": {"percent_on": {"W 5d": 63, "Cl 3p": 29, "F 2p": 4}, "rms_radius_Å": 1.7, "without_that_electron_it_is_a": "doublet"}}, "attachment": {"vertical_electron_affinity": {"eV": {"ωB97M-V": 1.48, "PBE0-D3(BJ)": 1.34, "r²SCAN-D4": 1.18, "B2GP-PLYP-D3(BJ)": 1.32, "CCSD(T)": 1.38}, "agreement": "They agree on its sign, and span 0.30 eV (20% of ωB97M-V's).", "of_which_eV": {"spin–orbit": 0.29}}, "adiabatic_electron_affinity": {"eV": {"ωB97M-V": 2.31, "PBE0-D3(BJ)": 2.19, "r²SCAN-D4": 2.09, "B2GP-PLYP-D3(BJ)": 2.17, "CCSD(T)": 2.34}, "agreement": "They agree on its sign, and span 0.25 eV (11% of ωB97M-V's).", "of_which_eV": {"zero-point": 0.01, "spin–orbit": -0.03}}, "anion's_vertical_detachment_energy": {"eV": {"ωB97M-V": 3.49, "PBE0-D3(BJ)": 3.37, "r²SCAN-D4": 3.16, "B2GP-PLYP-D3(BJ)": 3.31, "CCSD(T)": 3.41}, "agreement": "They agree on its sign, and span 0.33 eV (9% of ωB97M-V's).", "of_which_eV": {"spin–orbit": -0.11}}, "the_ion's_relaxation_from_the_neutral's_structure_in_ωB97M-V_eV": -1.12, "the_extra_electron's_orbital_in_the_relaxed_anion_in_ωB97M-V": {"percent_on": {"W 5d": 75, "Cl 3p": 13, "F 2p": 9}, "rms_radius_Å": 1.5, "without_that_electron_it_is_a": "triplet"}}, "breaking": {"a_threshold_is": "The least energy that an electron has to bring, for two parts at rest in their lowest forms. An ion can appear later than that, since no barrier or rate of breaking is calculated, and attachment happens only at the molecule's resonances, which aren't calculated either. A negative threshold means that the step gives out energy. To break a bond into neutrals or an ion pair, an electron usually has to excite the molecule first, which can take several eV more than the energy given. Only the breaks that are listed were calculated, and another, such as one within a ligand or the loss of H2 or HX, may need less.", "breaks": [{"parts": [{"species": "WCl3", "name": "tungsten trichloride", "spins": {"WCl3": "quartet", "WCl3⁺": "triplet", "WCl3⁻": "quintet"}, "in_ωB97M-V_eV": {"adiabatic ionisation energy": 8.31, "adiabatic electron affinity": 1.84}}, {"species": "F", "name": "fluorine atom", "spins": {"F": "doublet", "F⁺": "triplet", "F⁻": "singlet"}, "in_ωB97M-V_eV": {"adiabatic ionisation energy": 17.43, "adiabatic electron affinity": 3.34}}], "thresholds": [{"bond dissociation energy at 0 K": "WFCl3 → WCl3 + F", "eV": {"ωB97M-V": 5.08, "PBE0-D3(BJ)": 4.99, "r²SCAN-D4": 5.25, "B2GP-PLYP-D3(BJ)": 5.1, "CCSD(T)": 5.0}, "agreement": "They agree on its sign, and span 0.26 eV (5% of ωB97M-V's).", "of_which_eV": {"zero-point": -0.06, "spin–orbit": 0.05}}, {"dissociative ionisation": "e⁻ + WFCl3 → WCl3⁺ + F + 2 e⁻", "eV": {"ωB97M-V": 13.39, "PBE0-D3(BJ)": 13.21, "r²SCAN-D4": 13.32, "B2GP-PLYP-D3(BJ)": 13.24, "CCSD(T)": 13.26}, "agreement": "They agree on its sign, and span 0.18 eV (1% of ωB97M-V's).", "of_which_eV": {"zero-point": -0.05, "spin–orbit": -0.05}, "dissociation_energy_of_WFCl3⁺_into_these_in_ωB97M-V_eV": 5.07}, {"dissociative ionisation": "e⁻ + WFCl3 → WCl3 + F⁺ + 2 e⁻", "eV": {"ωB97M-V": 22.51, "PBE0-D3(BJ)": 22.42, "r²SCAN-D4": 22.77, "B2GP-PLYP-D3(BJ)": 22.47, "CCSD(T)": 22.33}, "agreement": "They agree on its sign, and span 0.44 eV (2% of ωB97M-V's).", "of_which_eV": {"zero-point": -0.06, "spin–orbit": 0.05}, "dissociation_energy_of_WFCl3⁺_into_these_in_ωB97M-V_eV": 14.19}, {"dissociative attachment": "e⁻ + WFCl3 → WCl3⁻ + F", "eV": {"ωB97M-V": 3.23, "PBE0-D3(BJ)": 3.2, "r²SCAN-D4": 3.52, "B2GP-PLYP-D3(BJ)": 3.36, "CCSD(T)": 3.15}, "agreement": "They agree on its sign, and span 0.37 eV (11% of ωB97M-V's).", "of_which_eV": {"zero-point": -0.08, "spin–orbit": 0.05}, "dissociation_energy_of_WFCl3⁻_into_these_in_ωB97M-V_eV": 5.54}, {"dissociative attachment": "e⁻ + WFCl3 → WCl3 + F⁻", "eV": {"ωB97M-V": 1.74, "PBE0-D3(BJ)": 1.77, "r²SCAN-D4": 1.96, "B2GP-PLYP-D3(BJ)": 1.75, "CCSD(T)": 1.66}, "agreement": "They agree on its sign, and span 0.30 eV (17% of ωB97M-V's).", "of_which_eV": {"zero-point": -0.06, "spin–orbit": 0.05}, "dissociation_energy_of_WFCl3⁻_into_these_in_ωB97M-V_eV": 4.05}, {"ion pair": "e⁻ + WFCl3 → WCl3⁺ + F⁻ + e⁻", "eV": {"ωB97M-V": 10.05, "PBE0-D3(BJ)": 9.99, "r²SCAN-D4": 10.03, "B2GP-PLYP-D3(BJ)": 9.88, "CCSD(T)": 9.91}, "agreement": "They agree on its sign, and span 0.17 eV (2% of ωB97M-V's).", "of_which_eV": {"zero-point": -0.05, "spin–orbit": -0.05}}]}, {"parts": [{"species": "WFCl2", "name": "dichlorofluorotungsten", "spins": {"WFCl2": "quartet", "WFCl2⁺": "triplet", "WFCl2⁻": "quintet"}, "in_ωB97M-V_eV": {"adiabatic ionisation energy": 8.34, "adiabatic electron affinity": 1.49}}, {"species": "Cl", "name": "chlorine atom", "spins": {"Cl": "doublet", "Cl⁺": "triplet", "Cl⁻": "singlet"}, "in_ωB97M-V_eV": {"adiabatic ionisation energy": 12.99, "adiabatic electron affinity": 3.59}}], "thresholds": [{"bond dissociation energy at 0 K": "WFCl3 → WFCl2 + Cl", "eV": {"ωB97M-V": 3.78, "PBE0-D3(BJ)": 3.8, "r²SCAN-D4": 3.96, "B2GP-PLYP-D3(BJ)": 3.85, "CCSD(T)": 3.7}, "agreement": "They agree on its sign, and span 0.26 eV (7% of ωB97M-V's).", "of_which_eV": {"zero-point": -0.04, "spin–orbit": 0.0}}, {"dissociative ionisation": "e⁻ + WFCl3 → WFCl2⁺ + Cl + 2 e⁻", "eV": {"ωB97M-V": 12.12, "PBE0-D3(BJ)": 12.08, "r²SCAN-D4": 12.09, "B2GP-PLYP-D3(BJ)": 12.06, "CCSD(T)": 12.02}, "agreement": "They agree on its sign, and span 0.10 eV (1% of ωB97M-V's).", "of_which_eV": {"zero-point": -0.03, "spin–orbit": -0.09}, "dissociation_energy_of_WFCl3⁺_into_these_in_ωB97M-V_eV": 3.81}, {"dissociative ionisation": "e⁻ + WFCl3 → WFCl2 + Cl⁺ + 2 e⁻", "eV": {"ωB97M-V": 16.77, "PBE0-D3(BJ)": 16.77, "r²SCAN-D4": 16.99, "B2GP-PLYP-D3(BJ)": 16.74, "CCSD(T)": 16.6}, "agreement": "They agree on its sign, and span 0.39 eV (2% of ωB97M-V's).", "of_which_eV": {"zero-point": -0.04, "spin–orbit": 0.03}, "dissociation_energy_of_WFCl3⁺_into_these_in_ωB97M-V_eV": 8.46}, {"dissociative attachment": "e⁻ + WFCl3 → WFCl2⁻ + Cl", "eV": {"ωB97M-V": 2.3, "PBE0-D3(BJ)": 2.34, "r²SCAN-D4": 2.54, "B2GP-PLYP-D3(BJ)": 2.43, "CCSD(T)": 2.18}, "agreement": "They agree on its sign, and span 0.36 eV (16% of ωB97M-V's).", "of_which_eV": {"zero-point": -0.06, "spin–orbit": 0.01}, "dissociation_energy_of_WFCl3⁻_into_these_in_ωB97M-V_eV": 4.6}, {"dissociative attachment": "e⁻ + WFCl3 → WFCl2 + Cl⁻", "eV": {"ωB97M-V": 0.2, "PBE0-D3(BJ)": 0.28, "r²SCAN-D4": 0.39, "B2GP-PLYP-D3(BJ)": 0.34, "CCSD(T)": 0.17}, "agreement": "They agree on its sign, and span 0.22 eV (110% of ωB97M-V's).", "of_which_eV": {"zero-point": -0.04, "spin–orbit": 0.04}, "dissociation_energy_of_WFCl3⁻_into_these_in_ωB97M-V_eV": 2.5}, {"ion pair": "e⁻ + WFCl3 → WFCl2⁺ + Cl⁻ + e⁻", "eV": {"ωB97M-V": 8.54, "PBE0-D3(BJ)": 8.56, "r²SCAN-D4": 8.52, "B2GP-PLYP-D3(BJ)": 8.56, "CCSD(T)": 8.5}, "agreement": "They agree on its sign, and span 0.06 eV (1% of ωB97M-V's).", "of_which_eV": {"zero-point": -0.03, "spin–orbit": -0.05}}]}], "notes": ["In ωB97M-V the lowest dissociative ionisation here is e⁻ + WFCl3 → WFCl2⁺ + Cl + 2 e⁻, at 12.12 eV. It's the lowest in the other methods too.", "In ωB97M-V the lowest dissociative attachment here is e⁻ + WFCl3 → WFCl2 + Cl⁻, at 0.20 eV. It's the lowest in the other methods too."]}, "structures": [{"species": "WFCl3", "spin": "triplet", "⟨S²⟩_in_ωB97M-V": 2.01, "spins_relaxed": ["singlet", "triplet"], "electronic_energies_of_other_low_spins_over_this_one_eV": {"singlet": {"ωB97M-V": 0.31, "PBE0-D3(BJ)": 0.33, "r²SCAN-D4": 0.36, "B2GP-PLYP-D3(BJ)": 0.33, "note": "This is a mixture of spins (⟨S²⟩ is 1.00 in ωB97M-V), so the pure singlet's gap may differ much. It's probably about twice as large."}}, "starts_relaxed": {"by the learned potential": 34, "by DFT": 11}, "in_ωB97X-D3(BJ)": {"parts": [{"part": "W", "count": 1, "Hirshfeld_charge_e": 0.58, "Hirshfeld_spin": 1.51}, {"part": "F", "count": 1, "distances_Å": {"W–F": 1.855}, "Hirshfeld_charge_e": -0.19, "Hirshfeld_spin": 0.08}, {"part": "Cl", "count": 3, "distances_Å": {"W–Cl": 2.249}, "Hirshfeld_charge_e": -0.13, "Hirshfeld_spin": 0.14}], "angles_degrees": {"Cl–W–Cl": [106], "Cl–W–F": [113]}, "zero_point_energy_eV": 0.151, "harmonic_wavenumbers_cm⁻¹": "70 71 96 127 129 421 422 422 682", "atoms_Å": "W 0.000 0.000 0.000; F 0.441 -1.800 0.097; Cl 0.062 0.790 -2.105; Cl 1.391 1.304 1.193; Cl -2.068 0.431 0.773"}}, {"species": "WFCl3⁺", "spin": "doublet", "⟨S²⟩_in_ωB97M-V": 0.75, "spins_relaxed": ["doublet", "quartet"], "starts_relaxed": {"by the learned potential": 26, "by DFT": 10}, "in_ωB97X-D3(BJ)": {"parts": [{"part": "W", "count": 1, "Hirshfeld_charge_e": 0.81, "Hirshfeld_spin": 0.72}, {"part": "F", "count": 1, "distances_Å": {"W–F": 1.802}, "Hirshfeld_charge_e": -0.09, "Hirshfeld_spin": 0.04}, {"part": "Cl", "count": 2, "distances_Å": {"W–Cl": 2.174}, "Hirshfeld_charge_e": 0.09, "Hirshfeld_spin": 0.1}, {"part": "Cl", "count": 1, "distances_Å": {"W–Cl": 2.174}, "Hirshfeld_charge_e": 0.1, "Hirshfeld_spin": 0.05}], "angles_degrees": {"Cl–W–Cl": [106, 111], "Cl–W–F": [106, 123]}, "zero_point_energy_eV": 0.178, "harmonic_wavenumbers_cm⁻¹": "86 127 132 136 156 480 488 493 772", "atoms_Å": "W 0.000 0.000 0.000; F 0.900 -0.264 -1.539; Cl 0.354 -1.771 1.211; Cl 0.893 1.755 0.922; Cl -2.148 0.333 0.065"}}, {"species": "WFCl3⁻", "spin": "quartet", "⟨S²⟩_in_ωB97M-V": 3.76, "spins_relaxed": ["doublet", "quartet"], "electronic_energies_of_other_low_spins_over_this_one_eV": {"doublet": {"ωB97M-V": 0.26, "PBE0-D3(BJ)": 0.4, "r²SCAN-D4": 0.33, "B2GP-PLYP-D3(BJ)": 0.34, "note": "This is a mixture of spins (⟨S²⟩ is 0.94 in ωB97M-V), so the pure doublet's gap may differ much."}}, "starts_relaxed": {"by the learned potential": 44, "by DFT": 19}, "in_ωB97X-D3(BJ)": {"parts": [{"part": "W", "count": 1, "Hirshfeld_charge_e": 0.3, "Hirshfeld_spin": 2.65}, {"part": "F", "count": 1, "distances_Å": {"W–F": 1.923}, "Hirshfeld_charge_e": -0.3, "Hirshfeld_spin": 0.08}, {"part": "Cl", "count": 3, "distances_Å": {"W–Cl": 2.368}, "Hirshfeld_charge_e": -0.34, "Hirshfeld_spin": 0.1}], "angles_degrees": {"Cl–W–Cl": [91, 178], "Cl–W–F": [89, 180]}, "zero_point_energy_eV": 0.138, "harmonic_wavenumbers_cm⁻¹": "55 122 132 134 210 306 329 344 587", "atoms_Å": "W 0.000 0.000 0.000; F 1.693 -0.821 -0.398; Cl -2.090 1.007 0.478; Cl -0.501 -1.819 1.427; Cl 0.578 1.790 -1.434"}}], "notes_on_the_results": {"doubts": ["The singlet of WCl3⁺ lies too close to its triplet to be sure of its spin.", "The singlet of WFCl2⁺ lies too close to its triplet to be sure of its spin.", "The triplet of WFCl2⁻ lies too close to its quintet to be sure of its spin.", "In the reference determinant of CCSD(T), WFCl3⁻ at the neutral's structure is a mixture of spins (⟨S²⟩ is 1.02, against 0.75 for a pure doublet), which makes CCSD(T) and B2GP-PLYP-D3(BJ) less sure."]}, "run_times": ["search over shapes, conformers and spins, with the learned potential OrbMol-v2, 2 runs (4 to 5 atoms): 13 to 22 s each on 4 vCPUs (AMD EPYC).", "ωB97X-D3(BJ) relaxations of a neutral species, with its vibrations, and its single points in four functionals and with spin–orbit coupling, and its ions at that structure, its Hartree–Fock orbitals and its dipole in small fields, in PySCF (5 atoms): 1,611 s on 8 vCPUs (AMD EPYC).", "CCSD(T) in a quadruple-zeta basis, in PySCF, 18 runs (4 to 5 atoms): 366 to 3,087 s each on 16 vCPUs (AMD EPYC, Intel Xeon).", "search over the ions' shapes, conformers and spins, with the learned potential OrbMol-v2, 3 runs (4 to 5 atoms): 26 to 28 s each on 4 vCPUs (AMD EPYC).", "ωB97X-D3(BJ) relaxations of a cation, with its vibrations, and its single points in four functionals and with spin–orbit coupling, in PySCF (5 atoms): 519 s on 8 vCPUs (AMD EPYC).", "ωB97X-D3(BJ) relaxations of an anion, with its vibrations, and its single points in four functionals and with spin–orbit coupling, in PySCF (5 atoms): 1,943 s on 8 vCPUs (AMD EPYC).", "ωB97X-D3(BJ) relaxations of a neutral species, with its vibrations, and its single points in four functionals and with spin–orbit coupling, and its ions at that structure, its Hartree–Fock orbitals and its dipole in small fields, in PySCF, 4 runs (1 to 4 atoms): 14 to 1,191 s each on 4 vCPUs (AMD EPYC).", "ωB97X-D3(BJ) relaxations of a cation, with its vibrations, and its single points in four functionals and with spin–orbit coupling, in PySCF, 4 runs (1 to 4 atoms): 10 to 1,649 s each on 4 vCPUs (AMD EPYC, Intel Xeon).", "ωB97X-D3(BJ) relaxations of an anion, with its vibrations, and its single points in four functionals and with spin–orbit coupling, in PySCF, 4 runs (1 to 4 atoms): 13 to 2,433 s each on 4 vCPUs (AMD EPYC, Intel Xeon).", "CCSD(T) in a quadruple-zeta basis, in PySCF, 6 runs (1 atoms): 6 to 10 s each on 4 vCPUs (AMD EPYC)."]}